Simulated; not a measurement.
{"material": "amorphous B₆₃H₃₀N₇ at 1.746 g/cm³", "family": "covalent amorphous films", "design": {"base": "B", "second": "H", "second_percent": 30, "third": "N", "third_percent": 7, "fourth": null, "fourth_percent": 0, "packing": 79}, "nominal_atomic_percent": {"B": 63.0, "H": 30.0, "N": 7.0}, "method": "One cell of this glass, which learned potentials quenched from the melt and DFT then relaxed. One cell's values scatter about the glass's. Springs hindered gas molecules from forming while it was hot, and where there is Si they also hinder any O from bonding to C or H. The density is an input. So fast a quench leaves far more dangling bonds than a real film has, and the composition may really crystallise or unmix. VASP then calculated the cells in r²SCAN+rVV10 at one k-point, without spin. A cell counts as relaxed if no force is over 0.15 eV/Å. A learned potential proposes how the ions follow a strain or a field, and directions in which it slides are pinned. That can leave one cell's modulus a fifth too high. The moduli are Voigt's averages, an upper bound. Neighbours are counted within 0.4 Å of the sum of their covalent radii but not across four-membered rings, and their means are over the atoms other than hydrogen. The mean bond length averages each kind of bond's median, and leaves out bonds to hydrogen. The formation energy is from the elements' crystals and molecules, whose runs had their own cutoff and k-meshes, with no correction. The electrons' responses are plain r²SCAN's. The spectrum is of independent electrons on a finer mesh, with the empty bands raised by HSE06's shift. The index is at 633 nm, from ε∞ in a finite field, with that spectrum's dispersion. A defect's absorption can pull a cell's index below √ε∞.", "check_against_measurements": {"summary": "Against measurements on deposited films, at their measured densities, this method's mean error, and its root-mean-square error in a change, were: Young's modulus 15% high and 31% (9 cases, and 4 with no value); index 31% high and 76% (10 cases, and 7 with no value); dielectric constant κ 4% low and 23% (13 cases, and 1 with no value). Over amorphous materials of all sorts, they were 1% high and 2% for 50 bond lengths, and 1% high and 13% for 53 coordination numbers. The index did no better than predicting no change. No formation energy or thermal conductivity was compared.", "properties": {"Young's modulus": {"bar": "missed, with an error in a change of 31%, against a bar of 22% and 143% for predicting no change", "least_change_taken_as_resolved": "37%"}, "dielectric constant κ": {"bar": "missed, with an error in a change of 23%, against a bar of 15% and 40% for predicting no change", "least_change_taken_as_resolved": "27%"}, "mean bond length": {"bar": "missed, with an error in a change of 2.7% among films, against a bar of 2% and 22% for predicting no change", "least_change_taken_as_resolved": "4%"}, "mean coordination number": {"bar": "missed, with an error in a change of 13% (15% among films), against a bar of 10% and 69% for predicting no change", "least_change_taken_as_resolved": "17%"}}, "failed": {"refractive index": "an error in a change of 76%, against a bar of 3.5% and 18% for predicting no change"}}, "atoms_in_the_cell": {"B": 81, "H": 38, "N": 9}, "density_g_per_cm3": 1.746, "youngs_modulus_gpa": 145.499, "mean_coordination": 5.578, "mean_bond_length_angstrom": 1.745, "formation_energy_ev_per_atom": -0.103, "pressure_gpa": 2.325, "static_dielectric_constant": 6.946, "refractive_index": 2.605, "bulk_modulus_gpa": 84.489, "shear_modulus_gpa": 59.976, "electronic_dielectric_constant": 5.679, "hse06_gap_between_levels_at_gamma_ev": 1.386, "failures": [], "structure_from_the_learned_potential": {"cubic_cell_side_angstrom": 9.963, "positions_angstrom": {"B": [[2.525, 5.224, 6.275], [0.038, 7.639, 1.993], [5.133, 9.617, 9.839], [3.083, 7.972, 6.202], [1.326, 5.933, 5.225], [0.389, 7.021, 6.219], [3.968, 0.75, 0.823], [4.134, 4.394, 9.373], [7.485, 0.131, 3.548], [1.894, 2.909, 6.457], [5.453, 3.477, 1.065], [7.898, 8.739, 0.407], [6.975, 2.981, 0.046], [1.019, 6.965, 7.828], [3.617, 5.729, 0.643], [0.648, 3.835, 7.216], [0.767, 8.172, 0.449], [8.644, 1.276, 2.85], [2.988, 6.488, 5.217], [1.42, 4.197, 1.957], [2.672, 7.536, 7.868], [6.959, 2.873, 1.774], [0.997, 1.323, 8.496], [8.718, 1.655, 8.129], [2.117, 2.703, 1.371], [4.337, 2.563, 9.916], [4.339, 4.743, 2.173], [3.14, 8.165, 9.356], [1.47, 3.883, 0.267], [2.399, 5.823, 7.901], [0.391, 6.522, 0.704], [2.806, 3.253, 9.419], [7.389, 1.497, 9.2], [2.701, 5.339, 2.18], [2.387, 0.054, 0.828], [8.288, 8.767, 4.4], [9.444, 1.016, 1.286], [0.904, 0.067, 6.92], [6.616, 1.082, 2.243], [5.59, 2.542, 2.728], [0.642, 0.677, 0.01], [4.092, 2.56, 1.71], [5.85, 2.215, 8.756], [1.562, 1.353, 5.695], [0.21, 0.387, 2.592], [8.239, 7.599, 9.062], [9.009, 0.309, 6.943], [3.762, 6.441, 6.811], [2.272, 1.356, 7.287], [4.523, 1.078, 8.986], [4.848, 7.04, 0.307], [7.497, 6.967, 0.602], [1.69, 7.664, 5.194], [1.283, 1.199, 1.499], [1.47, 8.357, 6.806], [8.82, 6.356, 1.63], [9.006, 3.21, 7.319], [8.857, 6.139, 9.84], [6.085, 8.09, 3.375], [4.687, 1.124, 2.491], [9.425, 9.133, 1.253], [9.405, 0.158, 4.095], [9.424, 8.876, 9.464], [2.941, 3.638, 2.63], [6.845, 0.058, 0.353], [0.024, 7.252, 9.135], [5.412, 9.808, 1.58], [9.748, 0.183, 8.437], [5.341, 5.166, 0.742], [1.815, 2.765, 8.155], [7.777, 1.594, 0.908], [0.159, 2.91, 8.595], [9.856, 0.895, 5.571], [8.24, 8.0, 1.929], [2.537, 4.973, 9.352], [1.696, 5.509, 0.792], [0.187, 2.731, 5.762], [8.603, 1.851, 6.336], [0.976, 5.473, 6.912], [6.056, 6.519, 5.566], [6.126, 0.472, 8.684]], "H": [[8.636, 5.496, 2.427], [4.137, 0.69, 3.448], [2.19, 1.044, 4.736], [9.591, 8.814, 4.115], [5.575, 3.035, 3.805], [7.873, 5.972, 4.612], [3.852, 8.836, 5.907], [8.255, 9.373, 6.873], [0.428, 4.173, 2.6], [2.937, 3.28, 3.761], [5.792, 2.834, 7.744], [2.789, 3.825, 5.995], [6.293, 9.801, 7.695], [7.646, 3.663, 2.328], [0.861, 5.336, 4.318], [0.031, 3.371, 4.774], [6.778, 0.292, 4.5], [4.234, 8.307, 2.471], [3.693, 6.249, 4.327], [0.658, 7.566, 2.984], [8.696, 2.327, 3.384], [7.574, 1.995, 5.754], [0.159, 3.526, 9.748], [4.321, 1.236, 6.929], [1.601, 8.372, 4.252], [7.534, 3.932, 9.598], [7.644, 7.623, 8.037], [9.197, 7.179, 6.07], [5.679, 5.799, 7.481], [2.634, 6.252, 2.909], [4.982, 5.206, 3.056], [3.72, 9.811, 7.428], [8.7, 5.112, 9.296], [7.953, 8.376, 5.443], [7.617, 5.132, 6.027], [4.74, 4.554, 8.38], [4.674, 7.729, 4.695], [8.18, 4.056, 7.359]], "N": [[7.516, 8.499, 3.173], [6.096, 6.393, 0.573], [3.691, 0.855, 7.645], [5.211, 6.284, 6.731], [5.644, 7.489, 4.562], [5.208, 8.567, 2.361], [4.559, 8.275, 9.641], [7.232, 5.775, 5.36], [2.16, 8.705, 0.321]]}}, "structure_relaxed_by_dft": {"cubic_cell_side_angstrom": 9.963, "positions_angstrom": {"B": [[2.602, 5.254, 6.269], [0.036, 7.674, 1.984], [5.16, 9.625, 9.848], [3.132, 7.97, 6.167], [1.405, 5.895, 5.188], [0.428, 6.975, 6.153], [3.986, 0.782, 0.831], [4.064, 4.459, 9.341], [7.486, 0.141, 3.595], [1.911, 2.882, 6.463], [5.41, 3.476, 1.171], [7.874, 8.741, 0.364], [6.831, 3.015, 0.045], [1.02, 6.968, 7.793], [3.621, 5.774, 0.611], [0.651, 3.839, 7.201], [0.787, 8.188, 0.436], [8.598, 1.267, 2.867], [3.072, 6.467, 5.189], [1.406, 4.215, 1.937], [2.696, 7.566, 7.832], [6.919, 2.873, 1.801], [0.916, 1.387, 8.567], [8.714, 1.725, 8.17], [2.109, 2.714, 1.317], [4.325, 2.521, 9.942], [4.32, 4.756, 2.119], [3.16, 8.163, 9.328], [1.441, 3.905, 0.256], [2.445, 5.847, 7.879], [0.382, 6.543, 0.704], [2.804, 3.25, 9.428], [7.342, 1.513, 9.212], [2.71, 5.344, 2.16], [2.42, 0.04, 0.805], [8.299, 8.749, 4.416], [9.347, 1.04, 1.306], [0.919, 0.01, 6.801], [6.576, 1.15, 2.36], [5.53, 2.574, 2.783], [0.416, 0.44, 0.088], [4.072, 2.491, 1.706], [5.805, 2.21, 8.707], [1.586, 1.302, 5.713], [0.177, 0.438, 2.579], [8.239, 7.583, 9.039], [9.036, 0.33, 6.988], [3.823, 6.468, 6.808], [2.227, 1.329, 7.317], [4.499, 1.08, 8.977], [4.821, 7.074, 0.311], [7.496, 6.99, 0.596], [1.752, 7.633, 5.138], [1.231, 1.245, 1.423], [1.483, 8.32, 6.74], [8.829, 6.395, 1.632], [8.98, 3.265, 7.376], [8.868, 6.14, 9.826], [6.113, 8.079, 3.388], [4.72, 1.088, 2.531], [9.418, 9.164, 1.229], [9.36, 0.2, 4.135], [9.408, 8.869, 9.439], [2.922, 3.626, 2.599], [6.838, 0.058, 0.25], [0.044, 7.256, 9.098], [5.473, 9.816, 1.582], [9.858, 0.147, 8.438], [5.374, 5.205, 0.79], [1.807, 2.752, 8.178], [7.683, 1.582, 0.93], [0.144, 2.992, 8.634], [9.857, 0.928, 5.575], [8.238, 8.031, 1.916], [2.515, 4.993, 9.338], [1.67, 5.53, 0.787], [0.233, 2.725, 5.746], [8.644, 1.904, 6.359], [1.027, 5.448, 6.876], [6.112, 6.498, 5.579], [6.09, 0.476, 8.63]], "H": [[8.65, 5.545, 2.446], [4.175, 0.641, 3.488], [2.277, 0.96, 4.804], [9.598, 8.88, 4.124], [5.463, 3.133, 3.827], [7.896, 5.876, 4.584], [3.865, 8.867, 5.866], [8.246, 9.424, 6.943], [0.418, 4.176, 2.586], [2.934, 3.283, 3.737], [5.727, 2.849, 7.703], [2.831, 3.698, 6.013], [6.208, 9.84, 7.607], [7.623, 3.669, 2.328], [0.967, 5.289, 4.272], [0.081, 3.353, 4.751], [6.744, 0.293, 4.526], [4.266, 8.34, 2.49], [3.791, 6.242, 4.302], [0.631, 7.614, 2.988], [8.677, 2.333, 3.374], [7.601, 2.004, 5.791], [0.097, 3.584, 9.79], [4.24, 1.017, 6.912], [1.638, 8.335, 4.189], [7.379, 3.975, 9.601], [7.637, 7.602, 8.015], [9.243, 7.116, 5.944], [5.752, 5.806, 7.511], [2.674, 6.25, 2.907], [4.979, 5.293, 2.958], [3.566, 9.704, 7.586], [8.715, 5.095, 9.311], [7.982, 8.38, 5.47], [7.631, 5.065, 6.022], [4.897, 4.551, 8.515], [4.738, 7.739, 4.74], [8.14, 4.097, 7.459]], "N": [[7.541, 8.497, 3.187], [6.101, 6.393, 0.592], [3.618, 0.769, 7.688], [5.293, 6.313, 6.767], [5.699, 7.478, 4.58], [5.252, 8.554, 2.364], [4.583, 8.299, 9.638], [7.25, 5.696, 5.336], [2.186, 8.698, 0.332]]}}, "run_times": ["melt and quenches on learned NEPs in LAMMPS, and an anneal on PET-MAD-S 1.6, 6 runs (126 to 130 atoms): 8,192 to 8,507 s each on 4 vCPUs (AMD EPYC).", "r²SCAN+rVV10 relaxation in VASP, 6 runs (126 to 130 atoms): 447 to 1,409 s each on 16 vCPUs (AMD EPYC, Intel Xeon).", "r²SCAN response to a field in VASP, 4 runs (126 to 130 atoms): 470 to 2,023 s each on 16 vCPUs (AMD EPYC, Intel Xeon).", "r²SCAN response to a field in VASP (again, by damped steps, as the Born charges had missed their sum rule) (126 atoms): 1,553 s on 16 vCPUs (Intel Xeon).", "r²SCAN+rVV10 force constants in VASP, 4 runs (126 to 130 atoms): 646 to 1,142 s each on 16 vCPUs (AMD EPYC).", "r²SCAN+rVV10 elastic constants in VASP, 5 runs (126 to 130 atoms): 788 to 1,677 s each on 16 vCPUs (AMD EPYC, Intel Xeon).", "HSE06 levels in VASP, 4 runs (126 to 130 atoms): 81 to 158 s each on 16 vCPUs (AMD EPYC).", "r²SCAN optical spectrum in VASP, 4 runs (126 to 130 atoms): 229 to 613 s each on 16 vCPUs (AMD EPYC, Intel Xeon).", "r²SCAN+rVV10 elastic constants in VASP, with no result: 1,507 s on 16 vCPUs (AMD EPYC)."]}